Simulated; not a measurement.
{"formula": "PdS", "space_group": "P4_2/mmc", "property": "optical response and colour of a metal", "method": {"name": "r²SCAN", "program": "dft", "known_error": "In our tests on 21 metals, its reflectance near 633 nm missed the measured one by 4 percentage points in the median, but by 19 to 28 in copper, TiN and AuAl₂, and in an earlier test by 38 in VN."}, "notes": ["The spectrum is that of independent particles, without local fields or spin–orbit coupling. The free electrons' damping isn't calculated, but taken as 0.1 eV. The transitions between bands are smeared by 0.1 eV, and their lifetimes, which would smooth peaks and dips, are left out.", "A reflectance is a flat surface's at normal incidence, and the colour is that of its mirror reflection in daylight. They and ε are means over polarisations. The film is free-standing and has that mean ε, and the sunlight is AM1.5G. The sphere is far smaller than the wavelength, and a value for a range is a mean over photon energy."], "caution": "Some of these results are doubtful; see the notes after them.", "values": {"unscreened_plasma_energy_of_free_electrons_eV": null, "polarisation_of_plasmon_and_onset": "none, as they are those of the mean ε", "lowest_plasmon_eV": null, "interband_onset_eV": null, "reflectance_percent": {"450 nm": 44, "550 nm": 49, "633 nm": 46, "650 nm": 46}, "permittivity_at_633_nm": {"ε1": 18, "ε2": 15}, "interband_ε2": {"0.5 eV": 1.4, "0.75 eV": 1.2, "1 eV": 1.2, "1.25 eV": 4.5, "1.5 eV": 7.5, "2 eV": 16, "3 eV": 15, "5 eV": 6.5}, "colour_CIELAB": {"L*": 75, "a*": -3, "b*": 3, "C*": 4}, "sunlight_absorbed_by_an_opaque_piece_percent": 57, "daylight_through_a_10_nm_film_percent": 23, "width_of_hyperbolic_range_eV": 0.0, "absorption_of_a_small_sphere_in_water_um2_per_um3": {"400 to 700 nm": 11, "700 to 1350 nm": 1.1}, "mean_interband_ε2_from_800_to_2500_nm": 3.0}, "structure": {"cell": {"a": 3.498, "c": 6.164}, "sites": [["Pd", "2c", 0, 0.5, 0], ["S", "2e", 0, 0, 0.25]], "relaxed_in": "r²SCAN", "starting_structure": "a calculated one from the Alexandria database"}, "ground_state": {"method": "r²SCAN", "program": "dft", "energy_above_hull_meV_per_atom": 8, "magnetic_order": "none"}, "notes_on_the_results": {"notes": ["In this method it is a semimetal, whose few free carriers depend on how the Fermi level is smeared. Their plasma energy comes out about 0.4 eV, which is too rough to count as a value, and the plasmon gets none either.", "Up to 8 eV, the mean ε₂ of the transitions between bands has local peaks of 20 at 2.3 eV and 7.5 at 5.2 eV. It is already over 1 at 0.3 eV, the lowest energy that is looked at, so no onset is given.", "At 633 nm, depending on the polarisation, it reflects 44% across c and 51% along c, a contrast of 7 points.", "Between 0.5 and 5 eV, a small sphere of it in water absorbs with its most prominent peak at 4.01 eV, where its cross-section for each volume is 50 μm² per μm³ and ε is −0.13 + 5.6i for the polarisation that absorbs most. The sphere's plasmon needs ε₁ near −3.5 and a small ε₂.", "From 5.23 eV to 7.33 eV, ε₁ is negative for one polarisation and positive for another, and that is the widest of several such stretches. But to count as hyperbolic it has to be larger in size than ε₂ in both, and no such range is 0.05 eV wide. Within that stretch it comes nearest at 6.28 eV, where ε is 1.9 + 4.6i across c and −2.1 + 5.6i along c.", "The remaining notes are on the crystal's structure and ground state.", "The crystal lies 8 meV per atom above another structure of this formula, a measured one (COD 9013399) in space group P4_2/m.", "The ground state's bands, in r²SCAN, touch or overlap only slightly, and that functional can close a real gap."]}, "run_times": {"this_property": ["r²SCAN single point with independent-particle optics (4 atoms, 810 k-points, 33 empty bands): 4.4 min on 4 vCPUs (AMD EPYC)."]}}